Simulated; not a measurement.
{"formula": "Cs3La2TbTe6", "space_group": "C2/m", "property": "relaxed structure and formation energy", "method": {"name": "r²SCAN+rVV10", "program": "our DFT code"}, "notes": ["A learned potential took the relaxation's first steps, and DFT finished it. No distortion of lower symmetry was looked for, except any that an order of spins or orbitals brings, so the crystal may be unstable against one.", "The values with spin–orbit coupling rest on a further run, with no atom moved. All the others leave it out. In our tests on six compounds, our DFT code and VASP differed by 0.01 eV per atom on average in the coupling's effect on the formation energy.", "The hull is built from a list of measured and predicted phases of these elements, in the same method. Most of those were relaxed by a learned potential and then loosely by DFT, which in a few left the potential's cell as it was.", "A label such as Cs1 counts that element's sites, in the structure's order.", "The formation energy is relative to bcc Cs, double hcp La, hcp Tb (taken without spin, though weak 5d moments would lower that metal by about 20 meV per atom in r²SCAN with 4f frozen) and trigonal Te.", "Our list of phases has no other structure of this formula, so none was compared.", "Tb is calculated as trivalent, with its 4f electrons held in the core, so their moment and levels are left out. Its PAW file is pslibrary's, regenerated with an added f projector that was set by agreement with VASP.", "Holding 4f in the core leaves false steps in formation energy from one lanthanide to the next. The energy above the hull mostly cancels these steps. A frozen 4f shell overstates the lanthanides' contraction. In our r²SCAN tests against measured cells, insulators' volumes were typically 2% too large with Pr or Nd and 1 to 2% too small with Dy to Tm, against 0.5% too large with Y, La or Lu.", "The gap in r²SCAN+rVV10 is typically 20 to 30% too narrow, by our tests.", "With spin–orbit coupling a gap in r²SCAN+rVV10 is usually too narrow, so it needn't be nearer the real one than the gap without.", "Its values with spin–orbit coupling are our DFT code's without it, plus the changes that VASP finds in r²SCAN, since our DFT code can't add it with our PAW files that hold 4f electrons in the core."], "values": {"formation_energy_eV_per_atom": -1.725, "energy_above_hull_meV_per_atom": 4, "band_gap_eV": 1.78, "gap_is_direct": false, "least_direct_gap_eV": 2.15, "density_g_per_cm3": 5.33, "volume_Å3_per_atom": 41.56, "magnetic_order_without_4f_moments": "none", "formation_energy_with_spin_orbit_eV_per_atom": -1.713, "band_gap_with_spin_orbit_eV": 1.51, "least_direct_gap_with_spin_orbit_eV": 2.03, "dimensions_of_bonding": 3, "is_polar": false, "nearest_neighbours_Å": {"Tb–Te": 3.13, "La–Te": 3.24, "Cs–Te": 3.78}, "neighbours": {"Cs1": "6 Te (4 at 3.78 and 2 at 3.86 Å) [CsTe₆ octahedron, angles 73 to 107°]", "Cs2": "6 Te (2 at 3.78, 2 at 3.79 and 2 at 3.84 Å) [CsTe₆ octahedron, angles 73 to 106°]", "La": "6 Te at 3.24 Å [LaTe₆ octahedron, angles 84 to 94°]", "Tb": "6 Te at 3.13 Å [TbTe₆ octahedron]", "Te1": "1 Tb at 3.13 Å, 2 La at 3.24 Å and 3 Cs (2 at 3.79 and 1 at 3.86 Å)", "Te2": "1 Tb at 3.13 Å, 2 La at 3.24 Å and 3 Cs (2 at 3.78 and 1 at 3.84 Å)"}, "lowest_mixture_of_other_formulas": [{"formula": "CsLaTe2", "space_group": "R-3m", "share_of_atoms": 0.667, "formation_energy_eV_per_atom": -1.759, "structure_is_by_analogy": true}, {"formula": "CsTbTe2", "space_group": "P6_3/mmc", "share_of_atoms": 0.333, "formation_energy_eV_per_atom": -1.671, "structure_is_by_analogy": true}], "energy_above_that_mixture_meV_per_atom": 4}, "structure": {"cell": {"a": 8.063, "b": 13.965, "c": 9.257, "beta": 106.89}, "sites": [["Cs", "2a", 0, 0, 0], ["Cs", "4g", 0, 0.3299, 0], ["La", "4h", 0, 0.1663, 0.5], ["Tb", "2d", 0, 0.5, 0.5], ["Te", "4i", 0.2434, 0, 0.6975], ["Te", "8j", 0.2265, 0.3387, 0.6958]], "relaxed_in": "r²SCAN+rVV10", "before_relaxation": {"source": "a calculated one from the Alexandria database", "space_group": "C2/m", "cell": {"a": 8.147, "b": 14.109, "c": 9.334, "beta": 106.95}, "sites": [["Cs", "2a", 0, 0, 0], ["Cs", "4g", 0, 0.3309, 0], ["La", "4h", 0, 0.1664, 0.5], ["Tb", "2d", 0, 0.5, 0.5], ["Te", "4i", 0.2417, 0, 0.6947], ["Te", "8j", 0.2262, 0.3383, 0.6935]]}}, "notes_on_the_results": {"notes": ["Through its 6 Te, La shares edges with 3 La and 3 Tb. Through its 6 Te, Tb shares edges with 6 La. That count leaves out Cs.", "No moments survive from a start with parallel spins.", "The band gap is indirect, from Γ to the zone-boundary point k = (0, 1, 0). The least direct gap lies at a point near k = (0.5, 0.34, −0.46). Here k is in the reciprocal axes of the conventional cell.", "In VASP's r²SCAN, the gap with spin–orbit coupling is 1.55 eV, against 1.82 eV without it. Its band edges weren't searched for again with spin–orbit coupling, so its gap with that may be too wide."], "on_the_method": {"known_error": "On compounds with a large volume per atom in our tests, it missed measured formation enthalpies by 0.06 eV per atom and volumes by 1.7% on average. Its competing phases and elements may have used any of our builds. Put on one zero, their energies agreed within 0.13 meV per atom in nine of ten, but about one magnetic run in fifty ended in another state."}}, "run_times": {"relaxation_and_ground_state": ["The learned potential PET-OMat, first guess at the structure, which DFT may not use (12 atoms): 9 s on 4 vCPUs (AMD EPYC).", "Our DFT code, r²SCAN+rVV10 single point (12 atoms, 3×3×3 k-mesh, spin-polarised): 36 s on 4 vCPUs (Intel Xeon).", "Our DFT code, r²SCAN+rVV10 relaxation, 2 runs (12 atoms): 8 s (100 k-points, 2 steps) and 16 s (3×3×3 k-mesh, 6 steps) on 16 vCPUs.", "Our DFT code, r²SCAN+rVV10 single point with band energies, 3 runs (12 atoms, 3×3×3 k-mesh): from 8 s (bands at 72 k-points) to 22 s (bands at 51 k-points) on 16 vCPUs, summing to 48 s."]}}